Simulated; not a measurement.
{"material": "amorphous SiO₂/largely crystalline HfO₂ with an oxide layer of 75% Sr and 25% Lu", "family": "dipole layers between amorphous silica and largely crystalline hafnia", "design": {"dopant": "Sr", "codopant": "Lu", "share": 25}, "added_cations_1e14_per_cm2": {"Lu": 1.81, "Sr": 5.44}, "method": "Learned potentials made this structure. NEP89 quenched the two films, and PET-MAD relaxed them, and then, with every mass set to 25 u, melted the middle of the stack at 5000 K, held it at 3200 K for 4.5 ps, cooled it to 1400 K in 9 ps and then to 100 K, and relaxed it. r²SCAN at 500 eV (PAW, Γ point, dipole correction) then relaxed it for up to 12 steps, towards 0.12 eV/Å. Atoms tagged 0 stayed where the potentials put them, and those tagged 2 moved as one body. The undoped stacks' and crystalline oxides' values were calculated beforehand in the DFT code, with the same PAW files. A threshold shift is the vacuum step of a blank, which is the same stack with a layer of HfO₂, less this stack's.", "check_against_measurements": "This method missed its check: for six elements, differences between mean shifts were 0.32 V off, where 0.25 was allowed and predicting no change gives 0.44. That supports a large change's direction, and not its size. The other quantities are unchecked. No measured shift was compared for Lu. Measured with Sr alone, in other stacks: the most negative of five caps of unknown dose (Kirsch et al., Applied Physics Letters, 2008), whose shifts were 0.25 to 0.6 V in size (Sivasubramani et al., VLSI Symposium 2007).", "limits": "There is no silicon channel, gate metal or fixed charge, and the layer was put at the interface by hand. The potentials have no explicit long-range electrostatics. PET-MAD's energies favour large dipoles more than r²SCAN's do, so it probably exaggerates differences between layers. The slab's free faces can set its gap. The melt's height is fixed by an assumed volume for each oxide, which the added thickness mostly repeats.", "note": "This is one small glass. Its step scatters from glass to glass by 0.6 to 1.2 V, depending on the layer, so only the mean of many is a prediction. A state's shares are as the DFT code divides it among the atoms, and another division would give other shares.", "zero_of_the_shifts": "The blank only adds HfO₂ to HfO₂, which should shift nothing, yet its vacuum step lies 0.26 ± 0.05 V from that of the stack with no layer, for an unknown cause. So the zero of these shifts is unsure by about that much, and those from the blank were mostly more negative than the measured ones.", "threshold_shift_of_all_cells_V": {"mean": -1.041, "standard_error": 0.085, "cells": 128, "mean_from_the_stack_with_no_layer": -0.776}, "r2SCAN": {"vacuum_step_hafnia_less_silica_eV": -1.557, "slab_gap_eV": 3.98, "highest_filled_state_shares": {"O": 0.94, "Si": 0.02, "Hf": 0.02, "Sr": 0.01, "Lu": 0.0}, "lowest_empty_state_shares": {"O": 0.42, "Si": 0.0, "Hf": 0.57, "Sr": 0.0, "Lu": 0.0}, "threshold_shift_V": -0.233, "largest_force_left_eV_per_angstrom": 0.078, "dopants": {"Lu": {"effective_coordination_number": 5.23, "oxygen_bond_angstrom": 2.174, "share_of_its_oxygens_on_Si": 0.36, "share_of_its_oxygens_on_Hf": 0.82}, "Sr": {"effective_coordination_number": 5.43, "oxygen_bond_angstrom": 2.506, "share_of_its_oxygens_on_Si": 0.46, "share_of_its_oxygens_on_Hf": 0.61}}, "Si_O_Si_bridges": 42, "oxygens_on_one_Si": 12, "O_O_bonds": 0}, "structure_from_the_learned_potentials": {"cell_angstrom": [10.5, 10.5, 29.0], "elements": "O O Si O Si O Si O O O O Si O Si O O Si O O O O O O Si O O O O Si O O O Si Si Si O O Si O O Si O Si O O Si Si O O Si O Si Si O Si Si O O O O O O O O O O O Si O O Si Si Hf O O Hf O Hf Hf O O O O O O Hf O Hf O O O O O Hf Hf O Hf Hf O O Hf Hf O O Hf Hf Hf O O Hf O Hf O O O O O O Hf Hf O O O Hf O Hf O O O O O O O O O O O O Hf O O O Hf Hf O O O Sr Sr Sr Lu O Sr O Lu O O Sr O O Sr", "tags": "11100011000100101010111111001111011110100100110001010000101110011011010122222211221222221121222212211121121121211122221212121121112111112112112111111111111111111", "positions_angstrom": [[7.025, 2.98, 10.433], [6.302, 5.396, 10.208], [9.674, 4.717, 11.415], [10.055, 2.446, 8.93], [4.059, 4.326, 5.98], [10.076, 6.903, 7.772], [0.735, 7.415, 11.269], [5.991, 0.92, 11.593], [9.13, 8.247, 5.893], [6.52, 6.773, 7.735], [8.006, 0.011, 5.825], [5.073, 6.387, 10.577], [5.602, 4.932, 5.914], [1.937, 6.441, 5.672], [1.288, 7.548, 9.741], [5.473, 0.71, 6.563], [5.097, 2.068, 14.107], [7.048, 4.171, 7.967], [5.839, 0.815, 14.746], [9.766, 10.467, 7.678], [9.074, 0.431, 10.129], [5.511, 7.81, 9.834], [4.473, 9.496, 12.586], [3.234, 1.579, 9.447], [3.926, 3.055, 9.621], [9.913, 8.333, 11.476], [3.003, 5.303, 5.134], [2.064, 6.485, 7.297], [8.929, 0.379, 11.702], [8.258, 1.72, 12.357], [1.618, 4.198, 9.206], [9.122, 5.8, 15.668], [3.913, 1.186, 6.407], [8.298, 8.123, 11.343], [7.313, 4.339, 9.596], [4.845, 0.924, 20.181], [3.755, 5.732, 9.812], [9.46, 9.825, 6.188], [1.561, 7.954, 12.553], [7.665, 1.368, 8.02], [1.809, 9.397, 5.93], [8.094, 7.932, 9.74], [6.841, 5.403, 6.912], [6.835, 9.361, 7.939], [7.913, 9.636, 11.914], [0.778, 2.955, 9.817], [6.793, 7.977, 8.794], [0.389, 10.054, 5.404], [3.007, 0.001, 5.697], [1.065, 10.103, 19.162], [3.948, 2.685, 5.688], [3.236, 4.432, 9.03], [1.074, 7.456, 8.133], [0.328, 6.162, 5.367], [9.141, 1.09, 8.694], [9.542, 6.713, 6.245], [3.946, 1.584, 13.002], [3.537, 4.511, 7.461], [3.845, 0.458, 10.409], [6.103, 3.037, 13.118], [8.818, 4.821, 10.024], [3.166, 1.264, 7.852], [1.465, 8.93, 7.492], [0.174, 3.381, 11.262], [4.853, 6.378, 12.147], [2.218, 7.992, 5.168], [10.29, 0.344, 12.523], [6.805, 2.265, 11.849], [8.254, 5.712, 6.132], [1.724, 1.682, 10.02], [6.946, 0.243, 7.069], [4.47, 0.416, 11.918], [9.861, 8.754, 23.428], [2.857, 2.256, 21.86], [8.106, 4.66, 23.855], [8.11, 0.846, 22.34], [9.855, 2.258, 21.857], [4.608, 0.846, 22.343], [0.758, 1.462, 16.516], [7.698, 0.908, 20.043], [2.858, 7.504, 21.843], [1.109, 9.898, 23.86], [7.919, 8.236, 19.948], [8.112, 9.902, 23.861], [9.859, 4.977, 22.041], [6.36, 8.755, 23.432], [6.358, 10.231, 22.051], [1.111, 6.092, 22.323], [4.191, 8.707, 15.787], [6.828, 6.902, 17.814], [4.606, 9.902, 23.866], [1.054, 0.779, 20.264], [9.864, 7.504, 21.841], [2.86, 3.51, 23.441], [6.358, 3.513, 23.436], [8.107, 2.216, 23.812], [10.158, 4.14, 19.935], [9.857, 3.51, 23.439], [9.86, 10.231, 22.045], [10.031, 5.267, 18.238], [4.971, 7.353, 16.921], [5.547, 3.797, 16.976], [4.61, 2.214, 23.817], [1.372, 3.443, 19.504], [6.526, 6.34, 19.644], [1.109, 0.845, 22.339], [8.4, 1.08, 17.958], [0.827, 5.992, 20.248], [1.109, 7.456, 23.799], [9.808, 7.249, 19.532], [1.109, 4.654, 23.857], [9.213, 4.098, 16.758], [9.02, 2.953, 18.688], [0.881, 8.607, 19.76], [6.359, 4.978, 22.035], [8.112, 7.462, 23.794], [6.354, 2.257, 21.856], [2.861, 4.974, 22.043], [3.151, 7.988, 19.627], [8.11, 6.095, 22.321], [9.609, 7.916, 17.732], [4.61, 4.659, 23.857], [8.4, 5.762, 20.27], [2.859, 8.753, 23.431], [6.45, 7.316, 15.384], [6.632, 9.634, 19.659], [1.105, 2.211, 23.814], [4.571, 6.39, 20.228], [4.499, 5.44, 16.556], [4.579, 2.924, 15.39], [6.361, 7.507, 21.842], [0.54, 3.469, 16.009], [6.507, 1.937, 17.821], [7.28, 4.033, 16.142], [3.005, 7.078, 17.985], [4.386, 3.121, 18.686], [4.613, 7.461, 23.794], [9.147, 1.832, 16.285], [6.096, 2.53, 19.699], [2.859, 10.229, 22.047], [2.442, 1.736, 17.414], [5.01, 8.627, 18.925], [4.61, 6.093, 22.322], [8.37, 7.487, 16.262], [0.276, 5.891, 11.495], [10.483, 0.178, 18.031], [1.066, 0.386, 14.954], [3.616, 7.633, 13.626], [2.181, 4.806, 17.634], [10.324, 2.565, 13.593], [0.234, 9.3, 13.808], [2.664, 9.955, 18.792], [6.584, 9.239, 13.911], [6.447, 4.433, 19.021], [2.833, 1.89, 19.544], [7.259, 9.919, 17.812], [8.908, 4.413, 12.764], [6.946, 5.405, 13.755], [7.637, 7.146, 12.355], [9.028, 8.75, 14.863], [4.453, 0.363, 16.805]]}, "structure_after_r2SCAN": {"cell_angstrom": [10.5, 10.5, 29.0], "elements": "O O Si O Si O Si O O O O Si O Si O O Si O O O O O O Si O O O O Si O O O Si Si Si O O Si O O Si O Si O O Si Si O O Si O Si Si O Si Si O O O O O O O O O O O Si O O Si Si Hf O O Hf O Hf Hf O O O O O O Hf O Hf O O O O O Hf Hf O Hf Hf O O Hf Hf O O Hf Hf Hf O O Hf O Hf O O O O O O Hf Hf O O O Hf O Hf O O O O O O O O O O O O Hf O O O Hf Hf O O O Sr Sr Sr Lu O Sr O Lu O O Sr O O Sr", "tags": "11100011000100101010111111001111011110100100110001010000101110011011010122222211221222221121222212211121121121211122221212121121112111112112112111111111111111111", "positions_angstrom": [[7.035, 2.925, 10.363], [6.315, 5.356, 10.224], [9.672, 4.668, 11.391], [10.055, 2.446, 8.93], [4.059, 4.326, 5.98], [10.076, 6.903, 7.772], [0.759, 7.345, 11.234], [5.985, 0.833, 11.468], [9.13, 8.247, 5.893], [6.52, 6.773, 7.735], [8.006, 0.011, 5.825], [5.092, 6.358, 10.571], [5.602, 4.932, 5.914], [1.937, 6.441, 5.672], [1.325, 7.517, 9.727], [5.473, 0.71, 6.563], [5.156, 1.942, 14.019], [7.048, 4.171, 7.967], [5.977, 0.705, 14.59], [9.766, 10.467, 7.678], [9.074, 0.389, 10.105], [5.527, 7.784, 9.842], [4.518, 9.375, 12.517], [3.233, 1.546, 9.447], [3.932, 3.022, 9.631], [9.954, 8.288, 11.446], [3.003, 5.303, 5.134], [2.064, 6.485, 7.297], [8.924, 0.33, 11.673], [8.229, 1.661, 12.303], [1.632, 4.179, 9.207], [9.359, 5.647, 15.558], [3.913, 1.186, 6.407], [8.34, 8.072, 11.301], [7.318, 4.312, 9.582], [5.106, 0.663, 19.99], [3.774, 5.706, 9.811], [9.46, 9.825, 6.188], [1.608, 7.856, 12.505], [7.665, 1.368, 8.02], [1.809, 9.397, 5.93], [8.12, 7.915, 9.7], [6.841, 5.403, 6.912], [6.835, 9.361, 7.939], [7.934, 9.57, 11.885], [0.791, 2.934, 9.81], [6.793, 7.977, 8.794], [0.389, 10.054, 5.404], [3.007, 0.001, 5.697], [1.298, 9.862, 18.966], [3.948, 2.685, 5.688], [3.251, 4.402, 9.034], [1.074, 7.456, 8.133], [0.328, 6.162, 5.367], [9.141, 1.09, 8.694], [9.542, 6.713, 6.245], [3.97, 1.443, 12.969], [3.537, 4.511, 7.461], [3.809, 0.379, 10.377], [6.068, 2.955, 13.004], [8.824, 4.79, 9.999], [3.166, 1.264, 7.852], [1.465, 8.93, 7.492], [0.18, 3.342, 11.254], [4.881, 6.343, 12.144], [2.218, 7.992, 5.168], [10.285, 0.315, 12.492], [6.784, 2.179, 11.752], [8.254, 5.712, 6.132], [1.723, 1.656, 10.011], [6.946, 0.243, 7.069], [4.486, 0.3, 11.858], [10.1, 8.47, 23.253], [3.097, 1.973, 21.684], [8.346, 4.377, 23.679], [8.349, 0.563, 22.164], [10.095, 1.975, 21.681], [4.848, 0.563, 22.167], [0.979, 1.294, 16.36], [7.945, 0.678, 19.868], [3.097, 7.221, 21.667], [1.348, 9.615, 23.685], [8.138, 8.038, 19.787], [8.352, 9.619, 23.685], [10.099, 4.694, 21.865], [6.599, 8.472, 23.257], [6.597, 9.948, 21.875], [1.35, 5.808, 22.147], [4.442, 8.568, 15.704], [7.054, 6.711, 17.677], [4.845, 9.618, 23.69], [1.293, 0.512, 20.093], [10.104, 7.221, 21.665], [3.099, 3.226, 23.265], [6.598, 3.23, 23.26], [8.346, 1.933, 23.636], [10.39, 3.904, 19.774], [10.097, 3.227, 23.263], [10.1, 9.948, 21.869], [10.246, 5.08, 18.102], [5.187, 7.176, 16.812], [5.78, 3.639, 16.862], [4.85, 1.931, 23.641], [1.582, 3.18, 19.323], [6.739, 6.154, 19.504], [1.349, 0.562, 22.163], [8.623, 0.874, 17.779], [1.071, 5.745, 20.078], [1.348, 7.172, 23.623], [10.02, 7.019, 19.357], [1.349, 4.371, 23.681], [9.41, 3.95, 16.625], [9.209, 2.752, 18.54], [1.109, 8.365, 19.572], [6.598, 4.694, 21.859], [8.351, 7.179, 23.618], [6.594, 1.974, 21.68], [3.1, 4.691, 21.867], [3.339, 7.726, 19.475], [8.349, 5.812, 22.145], [9.805, 7.75, 17.589], [4.85, 4.375, 23.681], [8.616, 5.536, 20.102], [3.098, 8.47, 23.255], [6.632, 7.126, 15.279], [6.839, 9.435, 19.482], [1.344, 1.928, 23.638], [4.776, 6.106, 20.057], [4.729, 5.269, 16.411], [4.695, 2.765, 15.34], [6.6, 7.224, 21.666], [0.734, 3.311, 15.887], [6.748, 1.772, 17.66], [7.475, 3.876, 15.968], [3.198, 6.857, 17.82], [4.612, 2.914, 18.568], [4.852, 7.178, 23.618], [9.346, 1.662, 16.117], [6.341, 2.325, 19.54], [3.098, 9.946, 21.871], [2.66, 1.536, 17.257], [5.232, 8.342, 18.823], [4.849, 5.81, 22.146], [8.552, 7.314, 16.129], [0.276, 5.837, 11.462], [10.714, -0.022, 17.858], [1.257, 0.216, 14.817], [3.62, 7.552, 13.617], [2.422, 4.562, 17.481], [10.266, 2.503, 13.567], [0.286, 9.209, 13.686], [2.897, 9.715, 18.608], [6.628, 9.061, 13.851], [6.676, 4.237, 18.862], [3.075, 1.641, 19.387], [7.424, 9.736, 17.627], [8.897, 4.344, 12.724], [6.905, 5.297, 13.629], [7.684, 7.065, 12.284], [9.108, 8.652, 14.771], [4.699, 0.222, 16.684]]}, "run_times": ["melt and quench of 2 cells with the learned potential PET-MAD, 64 runs (161 atoms): 2,335 to 5,266 s each on 4 vCPUs (AMD EPYC, Intel Xeon).", "r²SCAN relaxation, 128 runs (161 atoms): 110 to 1,275 s each on 16 vCPUs (AMD EPYC, Intel Xeon).", "HSE06 single point, 4 runs (161 atoms): 382 to 676 s each on 16 vCPUs (AMD EPYC)."]}